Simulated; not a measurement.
{"formula": "AgMnO2", "space_group": "Cmcm", "property": "a calculation that gave no result", "of": {"calculation": "magnetocrystalline anisotropy", "settings": {"functional": "r2SCAN", "self-consistent": false}}, "method": {"name": "magnetocrystalline anisotropy, for the crystal as relaxed in r²SCAN+U (U = 1.7 eV on Mn)", "program": "dft"}, "notes": ["The remaining notes are on the crystal's structure and ground state.", "In our tests on oxides, the gap in r²SCAN with a U missed measured ones by 0.5 eV on average, and was about as often too wide as too narrow.", "r²SCAN+U can choose the wrong magnetic order, or give one to a crystal that really has none.", "With a U, an order of the d orbitals can distort a crystal far more than it really does."], "caution": "The crystal's structure or ground state is in some doubt; see the notes after the results.", "structure": {"cell": {"a": 2.901, "b": 5.603, "c": 12.427}, "sites": [["Ag", "4c", 0, 0.3718, 0.25], ["Mn", "4a", 0, 0, 0], ["O", "8f", 0, 0.3632, 0.0823]], "relaxed_in": "r²SCAN+U (U = 1.7 eV on Mn)", "starting_structure": "a calculated one from the Materials Project"}, "ground_state": {"method": "r²SCAN+U", "program": "dft", "energy_above_hull_meV_per_atom": 0, "magnetic_order": "antiferromagnetic"}, "notes_on_the_results": {"notes": ["The anisotropy is not settled, since the spins' response to spin–orbit coupling comes out unstable. An unstable response may be the method's fault, or the calculated collinear order may be no minimum.", "The remaining notes are on the crystal's structure and ground state.", "The crystal's relaxation began in space group P6_3/mmc with 8 atoms in the primitive cell, and didn't keep that symmetry.", "Against the structure on which the magnetic orders were first compared, the lowest one's relaxation strains the crystal by up to 5.6% and shifts atoms by up to 0.20 Å."]}, "run_times": {"this_calculation": ["r²SCAN single point with force-theorem magnetic anisotropy, stopped by an error, 3 runs (32 atoms, 75 k-points, spin-polarised): 1.8 to 3.3 min each on 16 vCPUs (AMD EPYC), summing to 7.2 min."]}}